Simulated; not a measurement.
{"material": "amorphous SiO₂/largely crystalline HfO₂ with an oxide layer of 50% Ge and 50% Pm", "family": "dipole layers between amorphous silica and largely crystalline hafnia", "design": {"dopant": "Pm", "codopant": "Ge", "share": 50}, "added_cations_1e14_per_cm2": {"Ge": 3.63, "Pm": 3.63}, "method": "Learned potentials made this structure. NEP89 quenched the two films, and PET-MAD relaxed them, and then, with every mass set to 25 u, melted the middle of the stack at 5000 K, held it at 3200 K for 4.5 ps, cooled it to 1400 K in 9 ps and then to 100 K, and relaxed it. r²SCAN in our DFT code at 500 eV (PAW, Γ point, dipole correction) then relaxed it for up to 12 steps, towards 0.12 eV/Å. Atoms tagged 0 stayed where the potentials put them, and those tagged 2 moved as one body. The undoped stacks' and crystalline oxides' values were calculated beforehand in our DFT code, with the same PAW files. A threshold shift is the vacuum step of a blank, which is the same stack with a layer of HfO₂, less this stack's. The learned potential is poor for open 4f shells, so it melted La in place of Pm, and only the DFT relaxation tells the two apart. There Pm is trivalent, with its 4f electrons held in the core, so their levels are left out of the gap.", "check_against_measurements": "This method missed its check: for six elements, differences between mean shifts were 0.32 V off, where 0.25 was allowed and predicting no change gives 0.44. That supports a large change's direction, and not its size. The other quantities are unchecked. No measured shift was compared for Ge. No measured shift was compared for Pm.", "limits": "There is no silicon channel, gate metal or fixed charge, and the layer was put at the interface by hand. The potentials have no explicit long-range electrostatics. PET-MAD's energies favour large dipoles more than r²SCAN's do, so it probably exaggerates differences between layers. The slab's free faces can set its gap. The melt's height is fixed by an assumed volume for each oxide, which the added thickness mostly repeats.", "note": "This is one small glass. Its step scatters from glass to glass by 0.6 to 1.2 V, depending on the layer, so only the mean of many is a prediction. A state's shares are as our DFT code divides it among the atoms, and another division would give other shares.", "caution": "Some of these results are doubtful; see the notes after them.", "zero_of_the_shifts": "The blank only adds HfO₂ to HfO₂, which should shift nothing, yet its vacuum step lies 0.26 ± 0.05 V from that of the stack with no layer, for an unknown cause. So the zero of these shifts is unsure by about that much, and those from the blank were mostly more negative than the measured ones. This layer's mean shift is negative from the blank and positive from the stack with no layer, so the calculation doesn't show which way it moves a threshold.", "threshold_shift_of_all_cells_V": {"mean": -0.233, "standard_error": 0.072, "cells": 126, "mean_from_the_stack_with_no_layer": 0.036}, "r2SCAN": {"vacuum_step_hafnia_less_silica_eV": -0.421, "slab_gap_eV": 4.111, "highest_filled_state_shares": {"Si": 0.0, "O": 0.95, "Hf": 0.04, "Ge": 0.0, "Pm": 0.0}, "lowest_empty_state_shares": {"Si": 0.05, "O": 0.55, "Hf": 0.03, "Ge": 0.06, "Pm": 0.3}, "threshold_shift_V": -0.952, "largest_force_left_eV_per_angstrom": 0.106, "dopants": {"Ge": {"effective_coordination_number": 3.99, "oxygen_bond_angstrom": 1.769, "share_of_its_oxygens_on_Si": 0.31, "share_of_its_oxygens_on_Hf": 0.62}, "Pm": {"effective_coordination_number": 4.92, "oxygen_bond_angstrom": 2.371, "share_of_its_oxygens_on_Si": 0.32, "share_of_its_oxygens_on_Hf": 0.74}}, "Si_O_Si_bridges": 42, "oxygens_on_one_Si": 12, "O_O_bonds": 0}, "structure_from_the_learned_potentials": {"cell_angstrom": [10.5, 10.5, 29.0], "elements": "Si Si Si O Si O Si O O O O Si Si Si Si O O Si O Si Si O O Si O Si O O Si O O Si O Si O Si Si O Si Si Si O O O O O O O O Si O O O O Si O O O O O O O O O O O O O O O O O O Hf Hf O O O O O O O O O Hf O O O O O O O O Hf O O O Hf O Hf O O Hf O Hf Hf Hf O O O Hf O O Hf Hf O O Hf O O Hf Hf O O O Hf Hf O O Hf Hf O Hf O O O O Hf Hf O O Hf O O Ge Ge O Pm O O O O O O O Ge O O O Ge O Pm O Pm Pm O", "tags": "1011110001110111010111011010011010000100011100000101010010010000010101112111121121112221222121112212112211222222221122221121211112112121121212211111111111111111111111", "positions_angstrom": [[10.142, 3.707, 13.764], [4.583, 10.281, 6.061], [4.465, 6.052, 10.488], [0.779, 1.143, 10.464], [8.976, 9.431, 13.197], [8.23, 3.987, 10.039], [7.96, 3.932, 8.447], [3.571, 0.845, 5.303], [2.392, 4.998, 7.565], [5.204, 2.083, 11.551], [5.646, 6.796, 9.611], [7.891, 7.296, 11.61], [2.43, 1.911, 5.82], [5.913, 2.762, 12.913], [4.44, 2.968, 10.412], [3.229, 0.498, 9.818], [4.439, 0.126, 7.664], [2.288, 1.248, 11.003], [9.932, 1.533, 7.32], [8.145, 4.287, 11.631], [10.121, 0.027, 10.482], [4.287, 6.706, 11.956], [4.771, 2.489, 8.842], [1.085, 5.99, 15.141], [4.847, 4.502, 10.498], [3.667, 1.329, 8.466], [3.129, 6.402, 9.663], [2.744, 3.464, 5.392], [8.448, 7.494, 6.618], [8.769, 7.862, 12.872], [2.573, 0.484, 12.36], [3.612, 7.319, 6.348], [0.305, 2.264, 13.606], [7.721, 10.218, 5.88], [0.664, 5.128, 5.699], [2.115, 6.365, 8.397], [6.062, 6.389, 8.087], [7.402, 3.054, 12.369], [2.249, 4.91, 5.94], [8.604, 1.15, 8.173], [9.87, 1.815, 5.716], [0.747, 4.843, 14.08], [0.123, 9.129, 9.804], [8.92, 7.17, 10.354], [9.361, 3.34, 5.378], [0.924, 1.578, 5.251], [7.606, 2.42, 7.988], [9.434, 7.773, 7.896], [8.337, 8.736, 5.578], [10.059, 7.666, 9.346], [4.711, 6.505, 7.226], [2.844, 2.783, 10.758], [7.852, 10.403, 7.492], [9.67, 10.227, 11.983], [9.651, 4.77, 6.122], [9.295, 4.494, 7.694], [0.713, 6.55, 9.166], [6.132, 10.405, 5.534], [3.072, 6.178, 5.292], [7.437, 5.747, 11.875], [4.128, 8.732, 5.762], [7.008, 7.414, 7.312], [8.808, 6.131, 5.788], [6.715, 4.896, 8.076], [2.352, 7.602, 7.358], [2.374, 6.841, 14.623], [8.712, 0.802, 5.136], [10.272, 6.914, 15.381], [2.51, 1.845, 7.447], [8.901, 0.727, 9.686], [6.726, 8.385, 11.396], [9.584, 4.259, 12.336], [8.809, 1.785, 23.79], [3.449, 7.132, 19.719], [8.605, 7.032, 19.7], [7.566, 8.937, 19.624], [9.73, 0.006, 18.795], [8.778, 3.535, 21.836], [4.54, 9.861, 17.995], [7.591, 1.784, 20.1], [1.124, 8.771, 23.864], [1.844, 0.333, 18.679], [7.365, 5.068, 19.736], [2.208, 5.441, 19.878], [4.933, 5.273, 22.32], [8.812, 8.777, 23.8], [8.776, 0.024, 21.844], [8.287, 8.798, 16.448], [6.053, 3.526, 22.024], [3.563, 1.777, 23.802], [8.782, 7.035, 21.834], [4.256, 1.8, 19.92], [0.808, 7.029, 22.035], [3.357, 3.698, 19.73], [2.061, 7.33, 18.122], [9.953, 5.335, 20.181], [3.564, 8.768, 23.79], [7.522, 7.026, 23.416], [1.743, 3.328, 18.525], [10.189, 5.281, 22.321], [6.893, 3.989, 17.008], [0.915, 2.181, 16.346], [7.517, 3.53, 23.416], [3.53, 7.006, 21.842], [5.969, 5.378, 18.312], [3.577, 10.33, 19.702], [10.189, 8.776, 22.333], [3.523, 0.03, 21.845], [3.524, 3.517, 21.836], [3.562, 5.264, 23.796], [10.189, 1.778, 22.328], [1.122, 1.779, 23.858], [1.119, 5.279, 23.854], [7.52, 0.028, 23.424], [4.15, 5.692, 13.947], [7.617, 10.184, 13.576], [0.801, 3.528, 22.038], [2.274, 0.024, 23.434], [6.373, 8.774, 23.848], [0.802, 0.026, 22.05], [8.676, 3.477, 19.727], [2.62, 3.347, 16.525], [6.368, 5.277, 23.846], [2.245, 8.787, 20.117], [8.809, 5.285, 23.787], [0.743, 5.628, 18.471], [6.656, 8.886, 17.638], [9.498, 4.613, 17.884], [3.486, 1.603, 16.061], [2.272, 7.02, 23.427], [0.725, 8.958, 18.801], [10.027, 7.254, 18.229], [4.932, 1.778, 22.326], [4.744, 8.703, 20.277], [6.37, 1.783, 23.849], [7.096, 0.271, 18.111], [7.235, 6.95, 18.104], [4.94, 8.772, 22.324], [0.375, 1.673, 18.261], [6.048, 0.027, 22.04], [10.026, 8.483, 20.319], [2.273, 3.524, 23.425], [6.054, 7.023, 22.025], [4.736, 5.26, 20.077], [6.045, 10.385, 14.258], [8.62, 3.693, 16.668], [8.984, 3.742, 14.968], [4.67, 9.133, 11.354], [4.282, 3.839, 17.87], [10.279, 2.268, 20.108], [5.016, 6.793, 15.234], [0.802, 9.309, 16.652], [3.274, 4.275, 14.964], [5.269, 4.162, 13.289], [8.896, 2.265, 17.675], [9.899, 8.538, 15.914], [5.824, 9.914, 15.908], [10.061, 9.547, 14.407], [4.745, 9.568, 13.468], [8.135, 0.168, 19.62], [4.698, 7.01, 18.042], [1.521, 0.735, 14.573], [1.397, 5.204, 16.563], [3.58, 8.182, 16.3], [5.486, 1.632, 17.195], [5.873, 1.668, 14.146]]}, "structure_after_r2SCAN": {"cell_angstrom": [10.5, 10.5, 29.0], "elements": "Si Si Si O Si O Si O O O O Si Si Si Si O O Si O Si Si O O Si O Si O O Si O O Si O Si O Si Si O Si Si Si O O O O O O O O Si O O O O Si O O O O O O O O O O O O O O O O O O Hf Hf O O O O O O O O O Hf O O O O O O O O Hf O O O Hf O Hf O O Hf O Hf Hf Hf O O O Hf O O Hf Hf O O Hf O O Hf Hf O O O Hf Hf O O Hf Hf O Hf O O O O Hf Hf O O Hf O O Ge Ge O Pm O O O O O O O Ge O O O Ge O Pm O Pm Pm O", "tags": "1011110001110111010111011010011010000100011100000101010010010000010101112111121121112221222121112212112211222222221122221121211112112121121212211111111111111111111111", "positions_angstrom": [[10.63, 4.003, 13.595], [4.583, 10.281, 6.061], [4.495, 6.141, 10.44], [0.907, 1.213, 10.468], [9.216, 9.589, 13.181], [8.301, 4.06, 10.018], [7.96, 3.932, 8.447], [3.571, 0.845, 5.303], [2.392, 4.998, 7.565], [5.478, 2.233, 11.5], [5.696, 6.854, 9.592], [8.025, 7.456, 11.706], [2.43, 1.911, 5.82], [6.216, 2.927, 12.837], [4.548, 3.019, 10.416], [3.299, 0.494, 9.836], [4.439, 0.126, 7.664], [2.405, 1.25, 11.05], [9.932, 1.533, 7.32], [8.415, 4.414, 11.605], [10.274, 0.075, 10.375], [4.359, 6.868, 11.882], [4.771, 2.489, 8.842], [1.559, 6.329, 14.97], [4.839, 4.584, 10.458], [3.667, 1.329, 8.466], [3.145, 6.44, 9.64], [2.744, 3.464, 5.392], [8.448, 7.494, 6.618], [8.856, 8.021, 13.005], [2.743, 0.423, 12.366], [3.612, 7.319, 6.348], [0.866, 2.589, 13.456], [7.721, 10.218, 5.88], [0.664, 5.128, 5.699], [2.115, 6.365, 8.397], [6.062, 6.389, 8.087], [7.738, 3.169, 12.382], [2.249, 4.91, 5.94], [8.604, 1.15, 8.173], [9.87, 1.815, 5.716], [1.127, 5.267, 13.838], [0.297, 9.255, 9.568], [9.057, 7.483, 10.445], [9.361, 3.34, 5.378], [0.924, 1.578, 5.251], [7.606, 2.42, 7.988], [9.434, 7.773, 7.896], [8.337, 8.736, 5.578], [10.138, 7.778, 9.315], [4.711, 6.505, 7.226], [2.997, 2.767, 10.871], [7.852, 10.403, 7.492], [9.895, 10.137, 11.844], [9.651, 4.77, 6.122], [9.295, 4.494, 7.694], [0.72, 6.582, 9.17], [6.132, 10.405, 5.534], [3.072, 6.178, 5.292], [7.7, 5.865, 11.88], [4.128, 8.732, 5.762], [7.008, 7.414, 7.312], [8.808, 6.131, 5.788], [6.715, 4.896, 8.076], [2.352, 7.602, 7.358], [2.873, 7.183, 14.512], [8.712, 0.802, 5.136], [10.781, 7.286, 15.252], [2.51, 1.845, 7.447], [8.984, 0.761, 9.673], [6.763, 8.433, 11.502], [9.913, 4.422, 12.182], [9.558, 2.164, 23.602], [4.144, 7.52, 19.501], [9.308, 7.398, 19.543], [8.253, 9.264, 19.539], [10.31, 0.344, 18.627], [9.527, 3.915, 21.648], [4.976, 10.198, 17.804], [8.26, 2.149, 20.035], [1.873, 9.15, 23.676], [2.427, 0.699, 18.575], [8.024, 5.404, 19.599], [2.903, 5.838, 19.642], [5.682, 5.652, 22.132], [9.561, 9.156, 23.612], [9.525, 0.403, 21.656], [8.78, 9.177, 16.45], [6.802, 3.905, 21.836], [4.312, 2.156, 23.614], [9.53, 7.414, 21.646], [4.899, 2.162, 19.593], [1.557, 7.408, 21.847], [4.005, 4.078, 19.516], [2.749, 7.721, 17.875], [10.655, 5.721, 19.988], [4.313, 9.147, 23.602], [8.271, 7.405, 23.228], [2.336, 3.691, 18.381], [10.938, 5.66, 22.133], [7.496, 4.282, 16.906], [1.395, 2.523, 16.217], [8.266, 3.91, 23.228], [4.278, 7.386, 21.654], [6.664, 5.727, 18.148], [4.18, 10.697, 19.548], [10.938, 9.155, 22.145], [4.272, 0.409, 21.657], [4.273, 3.896, 21.648], [4.311, 5.643, 23.608], [10.938, 2.158, 22.14], [1.871, 2.158, 23.67], [1.868, 5.658, 23.666], [8.269, 0.407, 23.236], [4.554, 5.906, 13.824], [7.891, 10.474, 13.402], [1.55, 3.908, 21.85], [3.022, 0.403, 23.246], [7.122, 9.153, 23.66], [1.551, 0.405, 21.862], [9.308, 3.826, 19.578], [3.137, 3.623, 16.367], [7.117, 5.656, 23.658], [2.917, 9.117, 19.94], [9.558, 5.664, 23.599], [1.389, 5.987, 18.278], [7.129, 9.183, 17.689], [10.109, 4.966, 17.722], [3.93, 1.853, 15.939], [3.021, 7.4, 23.239], [1.397, 9.32, 18.607], [10.682, 7.637, 18.003], [5.681, 2.157, 22.138], [5.466, 9.096, 20.054], [7.119, 2.163, 23.661], [7.503, 0.611, 18.144], [7.911, 7.282, 18.007], [5.689, 9.151, 22.136], [0.954, 2.004, 18.148], [6.797, 0.406, 21.852], [10.758, 8.826, 20.129], [3.022, 3.904, 23.237], [6.803, 7.402, 21.837], [5.412, 5.632, 19.851], [6.382, 10.616, 14.223], [9.219, 3.997, 16.548], [9.518, 4.003, 14.841], [4.724, 9.214, 11.575], [4.859, 4.153, 17.635], [10.943, 2.628, 19.97], [5.528, 6.949, 15.073], [1.307, 9.744, 16.443], [3.589, 4.501, 14.723], [5.61, 4.356, 13.141], [9.474, 2.609, 17.613], [10.36, 8.862, 15.876], [6.351, 10.162, 15.879], [10.356, 9.844, 14.317], [4.979, 9.742, 13.654], [8.737, 0.529, 19.492], [5.441, 7.465, 17.83], [1.844, 0.987, 14.581], [1.896, 5.51, 16.362], [4.246, 8.471, 16.079], [5.898, 1.884, 17.126], [6.144, 1.876, 14.097]]}, "notes_on_the_results": {"known_limit": "Where our DFT code holds a lanthanide's 4f shell in the core, it uses pslibrary's PAW files with an added f projector. That projector was set by agreement with VASP, so a repeat in VASP isn't wholly independent. "}, "run_times": ["melt and quench of 2 cells with the learned potential PET-MAD, 64 runs (166 atoms): 2,229 to 7,440 s each on 4 vCPUs (AMD EPYC, Intel Xeon).", "r²SCAN relaxation in our DFT code, 127 runs (166 atoms): 146 to 2,264 s each on 16 vCPUs (AMD EPYC, Intel Xeon).", "HSE06 single point in our DFT code, 4 runs (166 atoms): 524 to 1,050 s each on 16 vCPUs (AMD EPYC, Intel Xeon)."]}